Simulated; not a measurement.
{"formula": "MgInIO6", "space_group": "P-31c", "property": "orbital make-up of the electronic states", "method": {"name": "r²SCAN, with Löwdin's projections of the states", "program": "our DFT code", "known_error": "In our tests on 61 crystals, our DFT code and VASP agreed within 0.05 eV on a centre and 1 point on a share nine times in ten, but another choice of orbitals often changes a share by 10 to 60% of itself, and typically moves a centre by 0.1 eV, or by 0.3 for an early metal's d and 0.7 for a metal's p."}, "notes": ["Our DFT code projects the states on free atoms' orbitals, made orthogonal by Löwdin's method, and our own script averages over energy, so counts and shares are approximate.", "A shell's centre is the mean energy of the middle 80% of its filled states, over all its element's atoms, and its marks are the means around their 10% and 90% points. Its count includes its share of the bonds, so a formally empty shell has one too.", "What a shell has below the lowest energy that is counted, as in the 2s bands of N, O and F, is left out, so its count can be short.", "Energies are from the valence-band top, and states are counted down to −12 eV, or −17 for In 5s. A shell may have gaps between its marks, so its centre is a mean and needn't be a level. Weight in a distant band can pull a mark far out, and the centre too.", "The shares of the highest filled and the lowest empty state are means over any states that are degenerate with them. Those within 0.3 eV can differ, since a flatter band nearby can outweigh that state.", "These states are calculated without spin–orbit coupling, which would split I 5p and In 5p.", "The remaining notes are on the crystal's structure and ground state.", "The gap in r²SCAN is typically 20 to 30% too narrow, by our tests."], "caution": "Some of these results are doubtful; see the notes after them.", "values": {"filled_shells": {"In 5s": {"electrons_per_atom": 0.5, "centre_eV": -5.05, "lower_mark_eV": -7.4, "upper_mark_eV": -4.0}, "In 5p": {"electrons_per_atom": 0.7, "centre_eV": -3.53, "lower_mark_eV": -6.5, "upper_mark_eV": -1.7}, "I 5p": {"electrons_per_atom": 1.4, "centre_eV": -6.04, "lower_mark_eV": -6.4, "upper_mark_eV": -5.0}, "O 2p": {"electrons_per_atom": 5.0, "centre_eV": -2.35, "lower_mark_eV": -5.8, "upper_mark_eV": -0.3}}, "shares_within_0.3_eV_of_the_valence_band_top_percent": {"O 2p": 98, "the rest": 2}, "shares_within_0.3_eV_of_the_conduction_band_bottom_percent": {"O 2p": 35, "In 5s": 12, "the rest": 53}, "shares_of_the_highest_filled_state_percent": {"O 2p": 98, "the rest": 1}, "shares_of_the_lowest_empty_state_percent": {"O 2p": 30, "In 5s": 13, "the rest": 57}}, "structure": {"cell": {"a": 5.265, "c": 8.868}, "sites": [["Mg", "2b", 0, 0, 0], ["In", "2c", "1/3", "2/3", 0.25], ["I", "2d", "2/3", "1/3", 0.25], ["O", "12i", 0.0392, 0.3683, 0.6303]], "relaxed_in": "r²SCAN", "starting_structure": "a calculated one from the Alexandria database"}, "ground_state": {"method": "r²SCAN", "program": "our DFT code", "energy_above_hull_meV_per_atom": 23, "magnetic_order": "none"}, "notes_on_the_results": {"notes": ["The rest of the states lies in shells that aren't named, such as most elements' outer s, or in no orbital, as between the atoms. At the conduction-band bottom it is so large that the named shells are a poor description. Most metals' empty p shells aren't projected on, so their neighbours' counts and shares take in part of that weight."]}, "run_times": {"this_property": ["Our DFT code, r²SCAN single point with density of states (18 atoms, 108 k-points, 1,008-point k-mesh for the density of states): 28 s on 16 vCPUs (Intel Xeon)."]}}